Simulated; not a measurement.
{"formula": "C15H10BrClO3S", "space_group": "P-1", "property": "relaxed structure and formation energy", "method": {"name": "r²SCAN+rVV10", "program": "dft", "known_error": "On molecular and organic crystals with hydrogen in our tests, none with a Hubbard U, it put 14 formation energies 0.1 eV per atom below their measured enthalpies, and made volumes 5% too small, on average. Its competing phases and elements may have used any of our builds. Put on one zero, their energies agreed within 0.13 meV per atom in nine of ten, but about one magnetic run in fifty ended in another state."}, "notes": ["The hull is built from a list of measured and predicted phases of these elements, in the same method. Most of those were relaxed by a learned potential and then loosely by DFT, which in a few left the potential's cell as it was.", "The formation energy leaves out zero-point energy, which matters with so much hydrogen.", "The cohesive energy is relative to free atoms, and not to free molecules.", "An organic compound can lie far above the hull and still keep, since its bonds change only over high barriers.", "The groups are judged by their atoms' distances, and leave out bonds to metals.", "A label such as C1 counts that element's sites, in the structure's order.", "The formation energy is relative to graphite, H₂ molecules, O₂ molecules, orthorhombic S₈, solid Br₂ and Cl₂ molecules.", "Our list of phases has no other structure of this formula, so none was compared.", "In a crystal of molecules, the gap in r²SCAN+rVV10 was typically 35 to 45% narrower than by G₀W₀ in our tests."], "structure": {"cell": {"a": 7.007, "b": 10.287, "c": 10.934, "alpha": 70.04, "beta": 88.68, "gamma": 70.66}, "sites": [["C", "2i", 0.1138, 0.384, 0.2936], ["C", "2i", 0.1168, 0.1606, 0.8685], ["C", "2i", 0.1552, 0.1277, 0.7553], ["C", "2i", 0.1772, 0.4251, 0.3898], ["C", "2i", 0.1763, 0.4226, 0.1686], ["C", "2i", 0.2037, 0.0474, -0.0151], ["C", "2i", 0.2768, 0.9862, 0.7629], ["C", "2i", 0.297, 0.9088, 0.333], ["C", "2i", 0.2981, 0.9226, 0.1947], ["C", "2i", 0.3069, 0.5059, 0.3608], ["C", "2i", 0.3066, 0.5032, 0.1399], ["C", "2i", 0.3271, 0.9055, -0.0063], ["C", "2i", 0.3655, 0.8729, 0.8799], ["C", "2i", 0.3723, 0.5434, 0.2364], ["C", "2i", 0.3874, 0.8269, 0.1314], ["H", "2i", 0.0272, 0.2703, 0.865], ["H", "2i", 0.0935, 0.2121, 0.6606], ["H", "2i", 0.1292, 0.3936, 0.487], ["H", "2i", 0.1269, 0.3892, 0.0947], ["H", "2i", 0.1479, 0.9108, 0.3662], ["H", "2i", 0.3243, 1.0025, 0.3446], ["H", "2i", 0.3576, 0.5374, 0.4357], ["H", "2i", 0.3561, 0.5333, 0.0429], ["H", "2i", 0.4132, 0.807, 0.3934], ["H", "2i", 0.4617, 0.7654, 0.8819], ["O", "2i", 0.1866, 0.0568, 0.1069], ["O", "2i", 0.339, 0.393, 0.8989], ["O", "2i", 0.3594, 0.3788, 0.6748], ["S", "2i", 0.4585, 0.3565, 0.7982], ["Br", "2i", 0.0588, 0.7292, 0.6655], ["Cl", "2i", 0.3228, 0.9517, 0.6178]], "relaxed_in": "r²SCAN+rVV10", "before_relaxation": {"source": "a measured one from the Crystallography Open Database", "space_group": "P-1", "cell": {"a": 7.109, "b": 10.417, "c": 11.022, "alpha": 69.66, "beta": 89.53, "gamma": 71.63}, "sites": [["C", "2i", 0.1106, 0.3757, 0.2867], ["C", "2i", 0.1294, 0.1564, 0.8885], ["C", "2i", 0.164, 0.1333, 0.7737], ["C", "2i", 0.1709, 0.4137, 0.3835], ["C", "2i", 0.1743, 0.4166, 0.1636], ["C", "2i", 0.2097, 0.0387, 0.0014], ["C", "2i", 0.2782, 0.9967, 0.7754], ["C", "2i", 0.2938, 0.8784, 0.3495], ["C", "2i", 0.2974, 0.9014, 0.2101], ["C", "2i", 0.2993, 0.4936, 0.3589], ["C", "2i", 0.3008, 0.4972, 0.1388], ["C", "2i", 0.3255, 0.9018, 0.0047], ["C", "2i", 0.3615, 0.8785, 0.8887], ["C", "2i", 0.3644, 0.5345, 0.2367], ["C", "2i", 0.382, 0.8152, 0.1417], ["H", "2i", 0.0539, 0.2491, 0.8898], ["H", "2i", 0.1098, 0.2108, 0.6929], ["H", "2i", 0.1249, 0.3854, 0.4667], ["H", "2i", 0.1313, 0.3895, 0.0976], ["H", "2i", 0.1613, 0.878, 0.3744], ["H", "2i", 0.3238, 0.9568, 0.3661], ["H", "2i", 0.3425, 0.5202, 0.4252], ["H", "2i", 0.3444, 0.5272, 0.055], ["H", "2i", 0.394, 0.785, 0.4008], ["H", "2i", 0.4391, 0.7863, 0.8874], ["O", "2i", 0.1919, 0.0389, 0.1258], ["O", "2i", 0.3548, 0.3961, 0.8944], ["O", "2i", 0.3691, 0.3929, 0.6693], ["S", "2i", 0.4689, 0.3661, 0.7931], ["Br", "2i", 0.058, 0.7381, 0.6785], ["Cl", "2i", 0.3188, 0.9731, 0.6268]]}}, "values": {"formation_energy_eV_per_atom": -0.147, "energy_above_hull_meV_per_atom": 271, "cohesive_energy_eV_per_atom": 5.1, "band_gap_eV": 3.3, "gap_is_direct": false, "least_direct_gap_eV": 3.32, "density_g_per_cm3": 1.84, "volume_Å3_per_atom": 11.22, "magnetic_order": "none", "covalent_groups_of_non_metals_per_formula_unit": {"C15H10BrClO3S": 1}, "dimensions_of_bonding": 0, "is_polar": false, "nearest_neighbours_Å": {"C–H": 1.08, "C–O": 1.36, "C–C": 1.37, "O–S": 1.44, "C–Cl": 1.74, "C–Br": 1.89}, "neighbours": {"C1": "2 C at 1.39 Å (122° apart) and 1 Br at 1.89 Å", "C2, C3, C4, C5, C10, C11 and C13": "1 H at 1.08 Å and 2 C at 1.38 to 1.40 Å (C–C–C 116 to 120°)", "C6 and C9": "1 O at 1.36 to 1.37 Å and 2 C at 1.37 to 1.47 Å", "C7": "2 C at 1.39 and 1.40 Å (123° apart) and 1 Cl at 1.74 Å", "C8": "3 H at 1.09 Å and 1 C at 1.47 Å", "C12": "3 C (1 at 1.39, 1 at 1.40 and 1 at 1.44 Å)", "C14 and C15": "2 C at 1.37 to 1.44 Å (107 to 121° apart) and 1 S at 1.74 to 1.77 Å", "H1, H2, H3, H4, H5, H6, H7, H8, H9 and H10": "1 C at 1.08 to 1.09 Å", "O1": "2 C at 1.36 and 1.37 Å (107° apart)", "O2 and O3": "1 S at 1.44 Å", "S": "2 O at 1.44 Å (120° apart) and 2 C at 1.74 and 1.77 Å", "Br": "1 C at 1.89 Å", "Cl": "1 C at 1.74 Å"}, "lowest_mixture_of_other_formulas": [{"formula": "C", "share_of_atoms": 0.468}, {"formula": "(H3O)Br·2H2O", "space_group": "Cc", "share_of_atoms": 0.177, "formation_energy_eV_per_atom": -0.978, "structure_is_from": "the Materials Project"}, {"formula": "(H3O)Cl", "space_group": "R3m", "share_of_atoms": 0.161, "formation_energy_eV_per_atom": -0.969, "structure_is_from": "the Materials Project"}, {"formula": "CH4", "space_group": "I-43m", "share_of_atoms": 0.081, "formation_energy_eV_per_atom": -0.258, "structure_is_from": "the Materials Project"}, {"formula": "(H3O)Br", "space_group": "R3m", "share_of_atoms": 0.081, "formation_energy_eV_per_atom": -0.827, "structure_is_from": "the Materials Project"}, {"formula": "S", "share_of_atoms": 0.032}], "energy_above_that_mixture_meV_per_atom": 271}, "measured": ["Measured at 173 K: a = 7.109 Å, b = 10.417 Å, c = 11.022 Å, α = 69.66°, β = 89.53° and γ = 71.63° (Choi et al., Acta Crystallographica E, 2012; COD 2235543). The relaxed volume is 3.6% smaller. In the measured cell, the relaxed fractional coordinates put the farthest atom 0.45 Å from its measured place."], "notes_on_the_results": {"notes": ["DFT reaches this structure both by itself and after a learned potential has taken the relaxation's first steps. No distortion of lower symmetry was looked for, except any that an order of spins or orbitals brings, so the crystal may be unstable against one.", "The strongest bonds, judged by their lengths, form separate C₁₅H₁₀O₃SBrCl groups, and the shortest contact between those is H–H at 2.20 Å. Between atoms other than H it is C–O at 3.18 Å.", "No moments survive from a start with parallel spins.", "The band gap is indirect, from the zone-boundary point k = (0, 0.5, 0) to a point near k = (0.12, 0.06, −0.12). The least direct gap lies at Γ. Here k is in the reciprocal axes of the conventional cell."]}, "run_times": {"relaxation_and_ground_state": ["The learned potential PET-MAD, first guess at the structure, which DFT may not use (62 atoms): 32 s on 4 vCPUs (Intel Xeon).", "r²SCAN+rVV10 single point, 2 runs (62 atoms, 18 k-points, spin-polarised): 27 to 28 s each on 16 vCPUs (Intel Xeon).", "r²SCAN+rVV10 relaxation, 3 runs (62 atoms): from 22 s (72 k-points, 2 steps) to 85 s (12 k-points, 13 steps) on 16 vCPUs, summing to 2.8 min.", "r²SCAN+rVV10 single point with band energies, 3 runs (62 atoms, 16 k-points): from 11 s (bands at 15 k-points) to 36 s (bands at 65 k-points) on 16 vCPUs, summing to 61 s.", "Together these used 78 vCPU-minutes."]}}